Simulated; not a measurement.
{"formula": "Zr2Rh2In", "space_group": "P4/mbm", "property": "relaxed structure and formation energy", "method": {"name": "r²SCAN", "program": "dft", "known_error": "On alloys and other crystals with few anions or none in our tests, it missed measured formation enthalpies by 0.05 eV per atom and volumes by 1.5% on average. Its competing phases and elements may have used any of our builds. Put on one zero, their energies agreed within 0.13 meV per atom in nine of ten, but about one magnetic run in fifty ended in another state."}, "notes": ["A learned potential took the relaxation's first steps, and DFT finished it. No distortion of lower symmetry was looked for, except any that an order of spins or orbitals brings, so the crystal may be unstable against one.", "The hull is built from a list of measured and predicted phases of these elements, in the same method. Most of those were relaxed by a learned potential and then loosely by DFT, which in a few left the potential's cell as it was.", "In our tests the cohesive energies of 22 transition metals missed by 0.4 eV per atom on average, and a compound carries its elements' errors in proportion.", "The states at the Fermi level are averaged over about 0.1 eV.", "The formation energy is relative to ω-Zr (lower in r²SCAN than its usual form), fcc Rh and tetragonal In.", "Our list of phases has no other structure of this formula, so none was compared."], "structure": {"cell": {"a": 7.533, "c": 3.29}, "sites": [["Zr", "4g", 0.1672, 0.6672, 0], ["Rh", "4h", 0.3681, 0.8681, 0.5], ["In", "2b", 0, 0, 0.5]], "relaxed_in": "r²SCAN", "before_relaxation": {"source": "a calculated one from the Open Quantum Materials Database", "space_group": "P4/mbm", "cell": {"a": 7.581, "c": 3.312}, "sites": [["Zr", "4g", 0.167, 0.667, 0], ["Rh", "4h", 0.3684, 0.8684, 0.5], ["In", "2b", 0, 0, 0.5]]}}, "values": {"formation_energy_eV_per_atom": -0.79, "energy_above_hull_meV_per_atom": 7, "cohesive_energy_eV_per_atom": 5.72, "band_gap_eV": 0.0, "states_at_fermi_level_per_eV_per_atom": 0.59, "unenhanced_sommerfeld_coefficient_mJ_per_K2_per_mol_of_atoms": 1.39, "density_g_per_cm3": 8.95, "volume_Å3_per_atom": 18.67, "magnetic_order": "none", "dimensions_of_bonding": 3, "is_polar": false, "nearest_neighbours_Å": {"Zr–Rh": 2.7, "Rh–In": 2.95}, "neighbours": {"Zr": "6 Rh (2 at 2.70 and 4 at 2.80 Å), 4 In at 3.25 Å and 3 Zr (2 at 3.29 and 1 at 3.56 Å)", "Rh": "6 Zr (2 at 2.70 and 4 at 2.80 Å), 1 Rh at 2.81 Å and 2 In at 2.95 Å", "In": "4 Rh at 2.95 Å, 8 Zr at 3.25 Å and 2 In at 3.29 Å"}, "lowest_mixture_of_other_formulas": [{"formula": "ZrRh", "space_group": "Pnma", "share_of_atoms": 0.4, "formation_energy_eV_per_atom": -0.871, "structure_is_from": "the Materials Project"}, {"formula": "Zr3Rh2In3", "space_group": "P-62m", "share_of_atoms": 0.4, "formation_energy_eV_per_atom": -0.697, "structure_is_by_analogy": true}, {"formula": "Rh2ZrIn", "space_group": "I4/mmm", "share_of_atoms": 0.2, "formation_energy_eV_per_atom": -0.85, "structure_is_from": "OQMD"}], "energy_above_that_mixture_meV_per_atom": 7}, "notes_on_the_results": {"notes": ["The relaxed crystal is itself among the listed phases, one built by analogy with a form of Zr₂Co₂In.", "No lower state came from starting with parallel or opposed spins."]}, "run_times": {"relaxation_and_ground_state": ["The learned potential PET-MAD, first guess at the structure, which DFT may not use (10 atoms): 11 s on 4 vCPUs (AMD EPYC).", "r²SCAN single point, 8 runs (10 atoms): from 7 s (192 k-points, light settings) to 18 s (192 k-points, spin-polarised, light settings) on 4 vCPUs (AMD EPYC), summing to 1.7 min.", "r²SCAN single point, 3 runs (20 atoms, 96 k-points, spin-polarised, light settings): 11 to 19 s each on 16 vCPUs (AMD EPYC), summing to 43 s.", "r²SCAN relaxation (10 atoms, 192 k-points, 5 steps): 16 s on 4 vCPUs (AMD EPYC).", "r²SCAN relaxation (10 atoms, 500 k-points, 7 steps): 14 s on 16 vCPUs (AMD EPYC).", "r²SCAN single point with band energies (10 atoms, 252 k-points, bands at 140 k-points): 9 s on 16 vCPUs (AMD EPYC).", "Together these used 26 vCPU-minutes."]}}